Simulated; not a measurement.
{"formula": "Na2LiCdF6", "space_group": "P2_1/c", "property": "refractive index and optical absorption", "method": {"name": "r²SCAN by independent particles, moved to HSE06's gap, without excitons, local fields, phonons or spin–orbit coupling", "program": "dft", "known_error": "Our tests don't cover a spectrum that fails its checks."}, "notes": ["Coordinates of k are in the reciprocal axes of the conventional cell.", "The remaining notes are on the crystal's structure and ground state.", "By the formula's charges, its anions' p bands have holes, which r²SCAN tends to spread too far. A real crystal would probably trap those, on single anions or between two, and so have a wider gap.", "r²SCAN can choose the wrong magnetic order, or give one to a crystal that really has none."], "caution": "Some of these results are doubtful; see the notes after them.", "values": {"refractive_index_at_589_nm": null, "onset_of_direct_absorption_at_1_per_μm_eV": null}, "structure": {"cell": {"a": 5.532, "b": 5.592, "c": 9.299, "beta": 122.41}, "sites": [["Na", "4e", 0.2028, 0.0602, 0.7332], ["Li", "2a", 0, 0, 0], ["Cd", "2d", 0.5, 0, 0.5], ["F", "4e", 0.1246, 0.2187, 0.4415], ["F", "4e", 0.2274, 0.7019, 0.4284], ["F", "4e", 0.3783, 0.0584, 0.2481]], "relaxed_in": "r²SCAN", "starting_structure": "a calculated one from the Alexandria database"}, "ground_state": {"method": "r²SCAN", "program": "dft", "energy_above_hull_meV_per_atom": 50, "magnetic_order": "ferromagnetic", "kind_of_order_is_decided_in_this_method": false}, "notes_on_the_results": {"notes": ["The unshifted direct gap is under 0.15 eV. The dipoles grow as one over that gap, and a shift doesn't shrink them, so the absorption near the edge can be far too high. So none of the figures in these notes is given as a value.", "Optical spectrum by independent particles, in the DFT code with r²SCAN, without excitons, local fields, phonons or spin–orbit coupling. Every transition is moved up by 0.79 eV, which makes the least direct gap 0.93 eV, as in HSE06. The band gap in HSE06 is 0.91 eV, and without phonons nothing is absorbed between the two.", "The transition across r²SCAN's least direct gap, at a point near k = (0.18, 0.14, 0.23), is forbidden or nearly so: its Kane energy 2|p|²/m is under 0.01 eV. No transition at that point up to 3.0 eV higher has a mean Kane energy of 1 eV. But absorption is strong just above that gap, from transitions at other k-points, so this one doesn't describe the edge, which is given no Kane energy.", "Averaged over polarisations, absorption reaches 1 per μm (10⁴ cm⁻¹) at 0.93 eV, which is 0.02 eV above the band gap of 0.91 eV, and 10 per μm at 0.93 eV. At 589 nm (2.10 eV) it is 20 per μm.", "Up to 8 eV, the mean ε₂, smoothed by 0.1 eV, has peaks of 14 at 1.7 eV, 2.8 at 2.3 eV and 2.4 at 3.5 eV.", "With the ions held, the mean permittivity is 6.02 in the static limit, for a long-wave index of 2.45 and a birefringence of 0.683. At 589 nm the mean refractive index is 0.95 (0.73 along b, 0.85 nearly perpendicular to the ab plane and 1.49 at 4° from a), with a birefringence of 0.764. That photon's energy lies above the direct gap, so the index there is the real part of a complex one, and can change fast with the wavelength. The mean index doesn't rise from 656 nm to 486, where it is 1.02 and 0.94, so it has no Abbe number.", "Sunlight (AM1.5G) offers 52.1 mA/cm² above the band gap of 0.91 eV, of which a film 500 nm thick on a mirror, with no reflection at its front, absorbs 40.7. With only the radiative loss of a perfect absorber with that gap, the film's efficiency would be 22.9%.", "The shift exceeds the gap that it corrects, so the strength of the absorption near the edge is uncertain. In a magnet one shift for all transitions is crude, and those within an ion's own shell, which colour many such crystals, are missing.", "The remaining notes are on the crystal's structure and ground state.", "The magnetic order is undecided, since the lowest states are too close to rank with confidence."]}, "run_times": {"this_property": ["HSE06 single point with band energies, 2 runs (20 atoms, 36 k-points, bands at 9 k-points, spin-polarised): 78 to 97 s each on 16 vCPUs (Intel Xeon).", "r²SCAN single point with independent-particle optics (20 atoms, 400 k-points, 200-point k-mesh for the optics, 139 bands, k·p interpolation between the k-points, spin-polarised): 93 s on 16 vCPUs (Intel Xeon).", "r²SCAN single point with independent-particle optics (20 atoms, 400 k-points, 1 k-point for the optics, 24 empty bands, spin-polarised): 2.3 min on 16 vCPUs (Intel Xeon).", "Together these used 1.8 vCPU-hours."]}}